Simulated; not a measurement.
{"formula": "AlSb", "space_group": "P6_3mc", "property": "point defect", "of": {"defect": "Sm on Al's site"}, "method": {"name": "HSE06 supercell at one k-point, with the atoms held where r²SCAN+rVV10 left them after a search in PBEsol, and corrected for its size, with the 4f electrons of Sm held in the core, as many as Sm³⁺ has", "program": "VASP 6.6.1, with our DFT code for the band gap and the permittivities, and pydefect 0.10.1 for the correction", "known_error": "This sort of defect wasn't checked systematically, but donors' levels deeper than 0.1 eV were 0.3 eV from measured ones on average, and anion vacancies' 0.5 eV; any level at which the 4f shell of Sm gains or loses an electron is missing, and so is any charge that needs one."}, "notes": ["Charges from +2 to −4 were calculated, in a supercell of 48 atoms whose images lie 11.2 Å apart. There, at one mean-value k-point, away from Γ, VASP relaxed 28 defect structures with PBEsol, and then, with r²SCAN+rVV10, the best at each charge that the defect held. A relaxation stops, often at its first step in the second functional, once it is predicted to gain under 4 meV more in the first or 8 meV in the second, and that gain is counted. One that runs out of steps may have up to 50 meV left. The size correction (after Kumagai and Oba) uses a static permittivity of 11.1 to 11.7 by axis.", "The 4f electrons of Sm are held in the core, so any band edge, level or trapping that they would bring is left out.", "The remaining notes are on the crystal's structure and ground state.", "The gap in r²SCAN+rVV10 is typically 20 to 30% too narrow, by our tests.", "With spin–orbit coupling a gap in r²SCAN+rVV10 is usually too narrow, so it needn't be nearer the real one than the gap without."], "caution": "Some of these results are doubtful; see the notes after them.", "structure": {"cell": {"a": 4.339, "c": 7.156}, "sites": [["Al", "2b", "1/3", "2/3", 0], ["Sb", "2b", "1/3", "2/3", 0.3736]], "relaxed_in": "r²SCAN+rVV10", "starting_structure": "a calculated one from the Materials Project"}, "values": {"host_band_gap_eV": 1.64, "stable_charges": [0, -1], "transition_levels": [{"charges": "0/-1", "above_valence_band_eV": 1.62, "below_conduction_band_eV": 0.02}]}, "ground_state": {"method": "r²SCAN+rVV10", "program": "our DFT code", "energy_above_hull_meV_per_atom": 7, "magnetic_order": "none"}, "notes_on_the_results": {"notes": ["VASP then ran HSE06 on four of the defect's structures and on the perfect cell, with the atoms held. Those are the states that were stable in r²SCAN or might become so, and the hybrid hasn't tested any other charge. The valence-band top is the perfect cell's highest level, moved by r²SCAN's step from its k-point to the true top, and the gap of 1.6 eV is HSE06's by our DFT code. These values leave out spin–orbit coupling, which narrows the ground state's gap by 0.22 eV.", "As the Fermi level rises through the gap, the defect's charge goes from 0 to −1. (0/−1) lies 1.62 eV above the valence-band top and 0.02 eV below the conduction-band bottom. No positive state was found to be stable in the gap (though the crossing (+1/0) lies only 0.02 eV inside the valence band).", "Counting from the valence-band top, the study from r²SCAN+rVV10's energies, in the same gap, has (0/−1) at 1.51 eV.", "At a charge of 0, it has 6 Sb at 2.92 to 3.42 Å and 4 Al at 3.12 to 3.50 Å, where Al had 4 Sb at 2.67 Å (of which 1 Sb is now 4.75 Å away), and lies 2.5 Å off the site. At a charge of −1, with one unpaired electron and 62% of the atoms' spin on one Sm, it has 6 Sb at 2.98 to 3.40 Å and 4 Al at 3.00 to 3.51 Å, where Al had 4 Sb at 2.67 Å (of which 1 Sb is now 4.78 Å away), and lies 2.5 Å off the site.", "At a charge of 0 and −1 it has moved so far that it is really an interstitial beside a vacancy. An electron that might trap itself beside it wasn't sought. Only the nearest neighbours are listed, so longer bonds may be left out.", "The level (0/−1) lies so near the conduction-band bottom that the charge −1 may not be stable.", "The remaining notes are on the crystal's structure and ground state.", "The crystal lies 7 meV per atom above another structure of this formula, a measured one (COD 9008832) in space group F-43m."]}, "run_times": {"this_property": ["Our DFT code, r²SCAN single point, 2 runs (4 atoms): 5 s (108 k-points) and 6 s (486 k-points) on 4 vCPUs (AMD EPYC).", "Our DFT code, r²SCAN single point with band energies, 3 runs (4 atoms): from 5 s (108 k-points, bands at 23 k-points) to 9 s (196 k-points, bands at 4 k-points) on 4 vCPUs, summing to 22 s.", "Our DFT code, HSE06 single point with band energies (4 atoms, 144 k-points, bands at 1 k-point): 10 s on 16 vCPUs (AMD EPYC).", "Our DFT code, r²SCAN DFPT Γ-point phonons, permittivity and Born charges with their ground state (4 atoms, 245 k-points, 600-point k-mesh for the density and further k-points of its own for the field's response): 1.9 min on 4 vCPUs (Intel Xeon).", "pydefect, finite-size charge corrections, 36 runs: 2 to 4 s each on 4 vCPUs, summing to 84 s.", "Its runs, timed or not, include those on the perfect crystal, and the semilocal search for the defect's structures."]}}